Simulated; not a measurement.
{"formula": "Rb2Co(H2P2O7)2·2H2O", "space_group": "P-1", "property": "effective masses", "method": {"name": "r²SCAN+U without spin–orbit coupling or phonons, as the bare bands' conductivity masses, averaged over each edge's carriers at 300 K", "program": "The DFT code and BoltzTraP2 26.3.1"}, "notes": ["A carrier's mass is the harmonic mean over directions.", "The distance to the next band is the least at one k-point, among the states within 0.1 eV of the edge.", "A density-of-states mass is that of one band with both spins which would hold as many carriers.", "The moments are held in their order, which a real crystal may have lost at 300 K. Another order, even of nearly the same energy, can halve or double a heavy mass.", "Values are capped at 50 mₑ. A heavier mass is only rough, and the interpolation's noise can make it far too light.", "These masses can depend strongly on the U, and with the same U two codes differed by a quarter in one of our tests. Real carriers in such a crystal may hop as small polarons, which are left out.", "Coordinates of k are in the reciprocal axes of the conventional cell.", "The remaining notes are on the crystal's structure and ground state.", "In our tests on oxides, the gap in r²SCAN with a U missed measured ones by 0.5 eV on average, and was about as often too wide as too narrow.", "r²SCAN+U can choose the wrong magnetic order, or give one to a crystal that really has none."], "caution": "Some of these results are doubtful; see the notes after them.", "values": {"electron_mass_mₑ": "over 50", "electron_masses_by_direction_mₑ": {"at 2° from b": "over 50", "at 11° from c": "over 50", "normal to the bc plane": "over 50"}, "electron_density_of_states_mass_mₑ": 17, "effective_density_of_conduction_states_at_300_K_per_cm3": 1.7e+21, "conduction_bottom_at": "zone-boundary point k = (0, 0.5, 0.5)", "distance_to_the_next_conduction_band_of_its_spin_eV": 0.9, "distance_to_the_conduction_bottom_of_the_other_spin_eV": 0.87, "hole_mass_mₑ": "over 50", "hole_masses_by_direction_mₑ": {"at 12° from [011]": "over 50", "at 10° from [01−1]": "over 50", "normal to the bc plane": "over 50"}, "hole_density_of_states_mass_mₑ": 17, "effective_density_of_valence_states_at_300_K_per_cm3": 1.7e+21, "valence_top_at": "zone-boundary point k = (0, 0.5, 0.5)", "distance_to_the_next_valence_band_of_its_spin_eV": 0.02, "distance_to_the_valence_top_of_the_other_spin_eV": 0.57}, "structure": {"cell": {"a": 6.935, "b": 7.41, "c": 7.742, "alpha": 81.1, "beta": 70.73, "gamma": 85.08}, "sites": [["Rb", "2i", 0.4013, 0.7753, 0.2074], ["Co", "1a", 0, 0, 0], ["H", "2i", 0.1217, 0.1856, 0.6477], ["H", "2i", 0.1156, 0.3202, 0.7901], ["H", "2i", 0.2363, 0.4622, 0.041], ["H", "2i", 0.4251, 0.2351, 0.4181], ["P", "2i", 0.1561, 0.2321, 0.2587], ["P", "2i", 0.2602, 0.6932, 0.745], ["O", "2i", 0.0562, 0.2104, 0.7753], ["O", "2i", 0.0856, 0.7339, 0.6463], ["O", "2i", 0.1918, 0.113, 0.1098], ["O", "2i", 0.2356, 0.158, 0.4151], ["O", "2i", 0.2357, 0.4996, 0.8431], ["O", "2i", 0.2465, 0.4247, 0.1709], ["O", "2i", 0.2519, 0.8376, 0.8637], ["O", "2i", 0.4526, 0.707, 0.5687]], "relaxed_in": "r²SCAN+U (U = 2.3 eV on Co)", "starting_structure": "a calculated one from the Materials Project"}, "ground_state": {"method": "r²SCAN+U", "program": "dft", "energy_above_hull_meV_per_atom": 0, "magnetic_order": "ferromagnetic", "kind_of_order_is_decided_in_this_method": false}, "notes_on_the_results": {"notes": ["Electrons, whose edge lies at the zone-boundary point k = (0, 0.5, 0.5): 96 mₑ at 2° from b, 580 at 11° from c and 5500 normal to the bc plane, with a harmonic mean of 240. Their density-of-states mass, that of one band with both spins which would hold as many carriers as all their valleys do, is 16.6 mₑ. At the edge's own wavevector, the next band of its spin lies 0.94 eV higher. Among the states within 0.1 eV of the edge, that vertical distance falls to about 0.90 eV. The other spin's edge lies about 0.87 eV higher.", "Holes, whose edge lies at the zone-boundary point k = (0, 0.5, 0.5): 66 mₑ at 12° from [011], 97 at 10° from [01−1] and 740 normal to the bc plane, with a harmonic mean of 110. Their density-of-states mass, that of one band with both spins which would hold as many carriers as all their valleys do, is 16.7 mₑ. At the edge's own wavevector, the next band of its spin lies 0.05 eV lower. Among the states within 0.1 eV of the edge, that vertical distance falls to about 0.02 eV. The other spin's edge lies about 0.57 eV lower.", "The remaining notes are on the crystal's structure and ground state.", "The magnetic order is undecided, since the lowest states are too close to rank with confidence."], "on_the_method": {"known_error": "We have no test on magnets or on bands as narrow as its electrons' and holes', whose masses depend strongly on the functional and the U, and whose real carriers often hop as small polarons."}}, "run_times": {"this_property": ["r²SCAN+U single point with band energies, 4 runs (31 atoms, 120 k-points, spin-polarised): from 33 s (bands at 28 k-points) to 86 s (bands at 320 k-points) on 16 vCPUs (AMD EPYC), summing to 3.9 min.", "BoltzTraP2, band interpolation and Boltzmann transport (31 atoms, 3 bands, 76 irreducible k-points): 3 s on 4 vCPUs (AMD EPYC).", "Together these used 62 vCPU-minutes."]}}